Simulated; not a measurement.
{"formula": "C12H9BrClN3O3", "space_group": "Cc", "property": "band gap under pressure", "method": {"name": "r²SCAN+rVV10, from cells of slightly less and more volume with the shape and atoms relaxed, at 0 K", "program": "dft", "known_error": "In our tests of r²SCAN on nine mostly stiff crystals without moments, the gap's dE/d ln V was on average 1.0 eV from the measured one and its dE/dP 7 meV per GPa, though a soft crystal's error per GPa can be many times that."}, "notes": ["Its molecules, chains or layers are only weakly bound to one another, so the modulus, and any slope per GPa, is rough.", "The remaining notes are on the crystal's structure and ground state.", "In a crystal of molecules, the gap in r²SCAN+rVV10 was typically 35 to 45% narrower than by G₀W₀ in our tests."], "caution": "Some of these results are doubtful; see the notes after them.", "structure": {"cell": {"a": 8.317, "b": 23.512, "c": 7.231, "beta": 118.94}, "sites": [["C", "4a", 0, 0.0026, 0], ["C", "4a", 0.0217, 0.0622, 0.018], ["C", "4a", 0.0365, 0.3341, 0.7531], ["C", "4a", 0.1847, 0.313, 0.9343], ["C", "4a", 0.1839, 0.4878, 0.2314], ["C", "4a", 0.1971, 0.0904, 0.162], ["C", "4a", 0.2018, 0.4289, 0.2449], ["C", "4a", 0.2039, 0.1556, 0.1413], ["C", "4a", 0.3257, 0.2221, 0.5504], ["C", "4a", 0.3333, 0.4782, 0.8583], ["C", "4a", 0.368, 0.4046, 0.386], ["C", "4a", 0.4499, 0.2028, 0.4712], ["H", "4a", 0.0538, 0.4932, 0.6208], ["H", "4a", 0.0857, 0.4026, 0.1423], ["H", "4a", 0.111, 0.1762, 0.1872], ["H", "4a", 0.1611, 0.1678, 0.9783], ["H", "4a", 0.2339, 0.2551, 0.4465], ["H", "4a", 0.2404, 0.1878, 0.5571], ["H", "4a", 0.3234, 0.4323, 0.8475], ["H", "4a", 0.3779, 0.3586, 0.3935], ["H", "4a", 0.4077, 0.2397, 0.7078], ["O", "4a", 0.3339, 0.0659, 0.2911], ["O", "4a", 0.4113, 0.3359, 0.8577], ["O", "4a", 0.4853, 0.2933, 0.156], ["N", "4a", 0.1289, 0.2903, 0.0669], ["N", "4a", 0.3708, 0.314, 0.9858], ["N", "4a", 0.3875, 0.1761, 0.2783], ["Br", "4a", 0.0181, 0.3665, 0.5121], ["Cl", "4a", 0.1767, 0.0443, 0.6478]], "relaxed_in": "r²SCAN+rVV10", "starting_structure": "a measured one from the Crystallography Open Database"}, "values": {"gap_slope_with_pressure_meV_per_GPa": -107, "gap_slope_with_log_volume_eV": 1.5, "least_direct_gap_slope_with_log_volume_eV": 1.5, "hydrostatic_bulk_modulus_GPa": 14.0}, "ground_state": {"method": "r²SCAN+rVV10", "program": "dft", "energy_above_hull_meV_per_atom": 416, "band_gap_eV": 2.54, "magnetic_order": "none"}, "notes_on_the_results": {"notes": ["With 2% less and more volume (steps of 0.02 in ln V), and the shape and atoms relaxed, the pressure changes by +0.31 and −0.25 GPa, which is a bulk modulus of 14.0 GPa. Each 1% of volume changes a by 0.25%, b by 0.30% and c by 0.55%, and the angles too.", "The r²SCAN+rVV10 gap changes by −30 meV when squeezed and by +30 meV when stretched, so dE/d ln V is 1.50 eV and dE/dP is −107.2 meV per GPa.", "The gap stays direct, so the least direct gap has nearly the same slope.", "Its elastic constants didn't settle whether the structure is mechanically stable, and these results are for it with its symmetry kept.", "The remaining notes are on the crystal's structure and ground state.", "Its volume ends 6% smaller than in the measured structure from which it began. The calculation leaves out thermal and zero-point expansion."]}, "run_times": {"this_property": ["r²SCAN+rVV10 relaxation in a fixed cell, 9 runs (58 atoms, 72 k-points): from 21 s (1 step) to 4.3 min (10 steps) on 16 vCPUs, summing to 16 min.", "r²SCAN+rVV10 single point with band energies, 3 runs (58 atoms, 15 k-points, bands at 24 k-points): 19 to 26 s each on 16 vCPUs, summing to 70 s.", "Together these used 4.6 vCPU-hours."]}}